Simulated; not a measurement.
{"film": "amorphous In–Ga–Zn oxide (In:Ga:Zn = 2:1:1)", "defect": "an oxygen vacancy", "method": "Plane-wave PAW DFT in VASP 6.6.1, with the potentials In_d, Ga_d_GW, Zn, O and H, at 450 eV, in a periodic amorphous cell of about 72 metal atoms, made self-consistent at the one k-point (¼, ¼, ¼). Each run begins with a rough one in PBEsol, which in a charged cell gives a BRMIX warning, as it starts from neutral atoms. Every run is a single point at a structure that r²SCAN relaxed in our DFT code, in a cell that a learned potential had quenched. A defect's structure is a minimum from a search about one site. It needn't be the lowest there, nor its charge the stable one. The cell has one defect for about 100 O, and a uniform background cancels any charge. Its O are matched to the perfect film's by the least movement, which also names any vacant site, and a distance from the defect is from the nearest of that site and its H. r²SCAN and LAK are meta-GGAs, and HSE06 is a screened hybrid. A shift is a core electron's binding energy, as XPS sees it, less its element's mean in the perfect cell. An initial-state shift has no hole, and is that of the depth of r²SCAN's 1s level, for the metals too. A shift with the hole comes from the cost in total energy of taking an electron from one atom's O 1s, In 3d, Ga 2p or Zn 2p shell and out of the cell, while the valence electrons relax, without spin, and the atoms and the other core electrons are held. That cost less the 1s level's depth is set against its mean over eight O, or two atoms of that metal, drawn at random from the perfect cell, and the difference is added to the initial-state shift. A defect's cell is aligned with the perfect one on the levels of the half of the atoms that lie furthest from the defect. The atoms described are any hydroxyl's O, the nearest metal to any H on metal and, where electrons are trapped, the nearby metal or pair of metals whose spheres gain most s electrons in r²SCAN. Beside an H, those must also match the metals that hold the electrons in our DFT code. If that leaves no O or no metal, the most changed one is added, which is that within 4 Å whose 1s level the defect moves most, up or down. In, Ga and Zn count as bonded to O within 2.65, 2.35 and 2.5 Å, and to H within 2.45, 2.2 and 2.25, and H to O within 1.3.", "film's_making": "The film is modelled by 8 cubic, periodic and stoichiometric cells of 171 atoms, with no surface and no hydrogen of their own. A learned potential cooled each from a melt, at 10 K/ps from 1,900 to 700 K, at no pressure. r²SCAN relaxed the cells to zero pressure, though a cube keeps a shear stress of about 1 GPa, and aged them: it put a vacancy (neutral, and +2) or a proton at each O, or a hydride beside each metal atom, relaxed, undid that and relaxed again, and kept any form that was over 0.04 eV lower with no O–O or metal–metal bond. A wider search can still find lower ones. A sputtered or ALD film isn't made so, and its structure may differ.", "known_errors": "An initial-state shift can have the wrong sign beside a defect: in our first 450 or so defects, r²SCAN's hole added 0.4 to 1.0 eV at a hydroxyl, and took 0.3 to 1.0 eV from a metal with trapped electrons, 0.2 ± 0.1 from a hydride's metal and 0.1 ± 0.2 from an O beside a vacancy. Beside a charged defect that was alone, with no free carriers, the shifts would be roughly 0.2 eV higher for each positive charge and lower for each negative one, which can be 100% of them, and that isn't added. The few drawn atoms leave the zero of the shifts with a hole unsure by about 0.04 eV, or 8% of a shift of 0.5 eV. In five defects' cells, a cutoff of 600 eV or four k-points moved r²SCAN's shifts by at most 0.01 eV, or 2% of their mean size. Between gases, such shifts were within about 5% of those of PySCF with all electrons, though each metal had only two or three gases. No larger cell was tried, and no second code has repeated a film.", "lab_check": "Against hydroxyls' measured O 1s shifts in eight crystalline hydroxides and oxyhydroxides, r²SCAN's were 14% (0.16 eV) off on average, mostly too small, which passes our bar of 25%. LAK's and HSE06's were 12% off. In amorphous InGaZnO₄, ZnGa₂O₄ and ZnAl₂O₄, seven separations of O 1s from a metal's line, less the same in that metal's own oxide, were 92% (0.23 eV) off in r²SCAN, which misses that bar, though the sources themselves scatter by 0.1 to 0.3 eV. The shifts of metal–metal bonds in GaSe and InSe had the right sign and were 33% too small, but are too few for a test. No shift at a vacancy or a hydride was checked.", "series": "XPS shifts: oxygen vacancies in amorphous In–Ga–Zn oxide (In:Ga:Zn = 2:1:1)", "cell": {"name": "cell 2, site 155", "atoms_with_no_defect": "In36 Ga18 Zn18 O99", "side_Å": 13.01, "film's_density_g/cm³": 6.1}, "charge": "0", "metals_about_the_vacant_site_in_the_perfect_film": "In2GaZn", "atoms_within_4_Å_of_the_defect_or_described_below,_by_their_numbers_in_this_cell,_xyz_in_Å": "the vacant site: 0.00 0.00 0.00; Ga 46: 0.77 0.02 -1.47; In 15: -1.73 0.88 -0.54; In 34: 0.08 0.60 2.12; Zn 62: -0.78 -2.06 0.28; O 120: 0.48 -1.93 -1.30; O 130: -2.51 -1.01 0.21; O 125: -1.26 2.10 1.25; O 103: 2.44 0.76 -1.04; O 143: 1.96 -0.41 2.02; O 147: -1.67 -0.41 -2.28; O 78: -0.53 -1.56 2.40; Zn 70: 2.82 0.94 0.81; O 151: 1.56 2.31 1.65; O 127: 0.53 0.57 -3.26; O 76: -0.08 3.15 -1.47; In 8: 0.29 3.65 0.60; Ga 36: -0.64 -2.76 -2.66; O 123: 3.19 -2.24 -0.19; O 157: -2.74 2.16 -1.83", "about_this_form": ["In r²SCAN this form's highest filled level lies over the conduction edge or within 0.3 eV of it, so in a larger cell the band may take its electrons."], "atoms": [{"line": "O 1s of atom 78", "is": "the most changed O within 4 Å", "neighbours_(and_how_many_O_each_metal_has)": "Ga at 1.84 Å (4 O), Zn at 2.19 Å (4 O), In at 2.26 Å (5 O), In at 2.35 Å (5 O)", "from_the_defect_Å": 2.91, "in_the_perfect_film": "Ga at 1.82 Å (4 O), In at 2.23 Å (6 O), In at 2.24 Å (5 O), Zn at 2.44 Å (5 O)", "moved_from_there_Å": 0.17, "initial-state_shift_in_r²SCAN_eV": 0.52, "of_which_the_change_from_the_perfect_film_eV": 0.37, "shift_with_the_hole_eV": {"r²SCAN": 0.2, "LAK": 0.19, "HSE06": 0.21}}, {"line": "Ga 2p of atom 46", "is": "a metal with a share of the trapped electrons", "neighbours": "O at 1.88, 1.89 and 1.99 Å; nearest metal In at 2.80 Å", "from_the_defect_Å": 1.66, "in_the_perfect_film": "O at 1.86, 1.87, 1.91 and 1.91 Å; nearest metal Zn at 3.02 Å", "moved_from_there_Å": 0.38, "s_electrons_gained_in_r²SCAN": 0.1, "initial-state_shift_in_r²SCAN_eV": 0.44, "of_which_the_change_from_the_perfect_film_eV": 0.11, "shift_with_the_hole_eV": {"r²SCAN": -0.33, "LAK": -0.36, "HSE06": -0.37}}, {"line": "In 3d of atom 15", "is": "a metal with a share of the trapped electrons", "neighbours": "O at 2.09, 2.17, 2.18, 2.21 and 2.42 Å; nearest metal Ga at 2.80 Å", "from_the_defect_Å": 2.01, "in_the_perfect_film": "O at 2.07, 2.13, 2.16, 2.17, 2.21 and 2.33 Å; nearest metal Ga at 3.00 Å", "moved_from_there_Å": 0.18, "s_electrons_gained_in_r²SCAN": 0.06, "initial-state_shift_in_r²SCAN_eV": -0.02, "of_which_the_change_from_the_perfect_film_eV": 0.35, "shift_with_the_hole_eV": {"r²SCAN": -0.6, "LAK": -0.63, "HSE06": -0.7}}], "other_atoms_within_4_Å": {"columns": "the atom (and its neighbours), its distance from the defect in Å, its initial-state shift in r²SCAN, and the change in that from the perfect film, in eV", "rows": ["In 34 (5 O, was 6 O) 2.20 0.71 0.43", "Zn 62 (4 O, was 5 O) 2.22 0.24 0.32", "O 120 (Ga2Zn2) 2.38 0.66 0.27", "O 130 (In2Zn2) 2.72 -0.38 0.27", "O 125 (In3Ga) 2.75 0.57 0.17", "O 103 (InGaZn) 2.76 0.30 -0.05", "O 143 (In2GaZn) 2.84 -0.05 0.13", "O 147 (In2Ga) 2.86 -0.59 0.19", "Zn 70 (4 O) 3.08 0.38 -0.01", "O 151 (In3Zn) 3.24 0.12 0.01", "O 127 (Ga3) 3.35 0.07 -0.05", "O 76 (In3) 3.48 -0.43 0.01", "In 8 (6 O) 3.71 -0.05 0.03", "Ga 36 (4 O) 3.89 0.00 0.13", "O 123 (In2Zn) 3.90 -0.43 -0.03", "O 157 (In3Zn) 3.94 -0.21 -0.02"]}, "initial-state_shifts_in_r²SCAN_of_the_cell's_98_O": {"mean_change_from_the_perfect_film_of_the_12_within_4_Å_eV": 0.11, "greatest_eV": {"here": 1.21, "at_the_same_sites_in_the_perfect_film": 1.22}, "number_over_+0.8_eV": {"here": 1, "at_the_same_sites_in_the_perfect_film": 1}}, "mean_seconds_for_one_hole_on_16_vCPUs,_with_the_last_two_starting_from_r²SCAN's_orbitals": {"the start in PBEsol": 344, "r²SCAN": 459, "LAK": 639, "HSE06": 2911}, "run_times": ["r²SCAN ground state, with core levels and field gradients, in VASP, 2 runs (170 to 171 atoms): 487 to 568 s each on 16 vCPUs (AMD EPYC).", "single points with a core hole in r²SCAN, then LAK, then HSE06, in VASP, 3 runs (170 atoms): 3,793 to 5,221 s each on 16 vCPUs (AMD EPYC, Intel Xeon).", "LAK ground state, with core levels and field gradients, in VASP (170 atoms): 708 s on 16 vCPUs (AMD EPYC).", "HSE06 ground state, with core levels and field gradients, in VASP (170 atoms): 2,725 s on 16 vCPUs (Intel Xeon)."]}